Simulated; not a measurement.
{"formula": "LiAg3Ir2O6", "space_group": "C2/m", "property": "phonon spectrum", "method": {"name": "harmonic phonons by finite displacements in r²SCAN", "program": "The DFT code for the forces and phonopy 4.13 for the interpolation, with our own scripts for the force constants and sums", "known_error": "In our tests on crystals that r²SCAN makes magnetic metals, the highest optical frequency at Γ, without any longitudinal shift, was typically 4% from the measured one and at worst 19% (12 crystals), but it gave a stable ferromagnet (hcp Co) a large imaginary mode in two programs."}, "notes": ["The force constants are from frozen waves at 6 distinct wavevectors, on a superlattice that is at least 10 Å across. The softest waves were calculated again with more k-points.", "The electrons are smeared by 0.15 eV, which weakens any anomaly that comes from the Fermi surface.", "The sums over the modes are given whether or not the crystal survives to each temperature, and leave out anharmonicity, thermal expansion, the electrons' part and the spins' part.", "The k-points can move a metal's low modes far: in our tests a denser mesh raised one by half in one metal, and made a large imaginary one real in another.", "The spectrum is that of this magnetic state, and weak moments that the real metal lacks could hide an instability.", "An instability that the Fermi surface causes between the calculated wavevectors could be missed, as could a weak one to a uniform strain.", "The Debye temperature is that of a Debye spectrum with the same mean frequency, and can lie far from the usual one, which rests on the sound waves.", "The dispersion's lines are in the reciprocal axes of the conventional cell, and run from Γ up to the wave that doubles the primitive cell. A point with * is interpolated, which is least sure for the lowest branches, and can make a real mode imaginary.", "Wavevectors q are in the reciprocal axes of the conventional cell. After ≡ comes the shortest equivalent one.", "The values leave out spin–orbit coupling.", "The remaining notes are on the crystal's structure and ground state.", "Without a U, r²SCAN can turn an insulating oxide or halide with moments into a metal.", "The magnetic orders were compared without spin–orbit coupling, which is strong on Ir, and can change which is lowest.", "r²SCAN can give a metal moments that are too large, or that the real one lacks, and can choose the wrong order."], "caution": "Some of these results are doubtful; see the notes after them.", "values": {"has_imaginary_modes": false, "highest_frequency_cm-1": 618, "optical_frequencies_at_gamma_cm-1": [75, 75, 86, 89, 96, 104, 138, 148, 179, 184, 198, 205, 215, 261, 272, 281, 290, 299, 338, 342, 367, 477, 478, 483, 515, 519, 539, 558, 588, 593, 596, 598, 618], "frequencies_at_zone_boundary_cm-1": {"q = (0, 0, 1/2)": [27, 27, 58, 59, 86, 87, 99, 101, 134, 134, 149, 157, 180, 181, 211, 212, 267, 270, 277, 277, 293, 336, 344, 376, 479, 483, 504, 506, 513, 539, 561, 583, 587, 594, 594, 608], "q = (1/2, 1/2, 0)": [54, 64, 68, 79, 86, 92, 94, 105, 109, 133, 135, 142, 157, 180, 187, 197, 244, 258, 291, 298, 308, 332, 344, 365, 478, 495, 510, 524, 541, 549, 560, 564, 571, 573, 582, 596], "q = (1, 0, 0) ≡ (0, 1, 0)": [54, 57, 61, 75, 82, 87, 97, 101, 104, 130, 143, 144, 161, 177, 192, 204, 244, 271, 275, 302, 314, 333, 349, 363, 479, 486, 505, 519, 540, 562, 569, 569, 571, 573, 586, 593], "q = (1/2, 1/2, 1/2)": [64, 68, 76, 82, 83, 84, 100, 110, 115, 122, 147, 147, 155, 181, 184, 196, 221, 269, 285, 296, 303, 337, 351, 358, 491, 492, 511, 516, 543, 546, 552, 569, 570, 592, 594, 604], "q = (1, 0, 1/2) ≡ (0, 1, 1/2)": [69, 73, 74, 76, 79, 93, 106, 113, 120, 140, 143, 146, 155, 165, 175, 192, 228, 260, 293, 302, 304, 341, 341, 372, 478, 499, 517, 538, 539, 546, 556, 557, 564, 567, 602, 608]}, "dispersion_cm-1": {"(ζ, 0, 0)": {"ζ = 0": [0, 0, 0, 75, 75, 86, 89, 96, 104, 138, 148, 179, 184, 198, 205, 215, 261, 272, 281, 290, 299, 338, 342, 367, 477, 478, 483, 515, 519, 539, 558, 588, 593, 596, 598, 618], "ζ = 1/2*": [52, 60, 69, 75, 88, 89, 97, 102, 112, 120, 132, 146, 163, 189, 191, 198, 247, 253, 283, 297, 311, 335, 340, 368, 481, 500, 501, 531, 534, 550, 561, 562, 572, 574, 578, 599], "ζ = 1": [54, 57, 61, 75, 82, 87, 97, 101, 104, 130, 143, 144, 161, 177, 192, 204, 244, 271, 275, 302, 314, 333, 349, 363, 479, 486, 505, 519, 540, 562, 569, 569, 571, 573, 586, 593]}, "(0, ζ, 0)": {"ζ = 0": [0, 0, 0, 75, 75, 86, 89, 96, 104, 138, 148, 179, 184, 198, 205, 215, 261, 272, 281, 290, 299, 338, 342, 367, 477, 478, 483, 515, 519, 539, 558, 588, 593, 596, 598, 618], "ζ = 1/2*": [19, 32, 60, 74, 82, 86, 96, 98, 105, 121, 139, 174, 183, 185, 197, 201, 254, 271, 278, 292, 308, 340, 343, 366, 475, 484, 493, 518, 536, 548, 550, 581, 582, 588, 596, 606], "ζ = 1": [54, 57, 61, 75, 82, 87, 97, 101, 104, 130, 143, 144, 161, 177, 192, 204, 244, 271, 275, 302, 314, 333, 349, 363, 479, 486, 505, 519, 540, 562, 569, 569, 571, 573, 586, 593]}, "(0, 0, ζ)": {"ζ = 0": [0, 0, 0, 75, 75, 86, 89, 96, 104, 138, 148, 179, 184, 198, 205, 215, 261, 272, 281, 290, 299, 338, 342, 367, 477, 478, 483, 515, 519, 539, 558, 588, 593, 596, 598, 618], "ζ = 1/4*": [16, 16, 68, 68, 75, 86, 90, 97, 103, 141, 143, 180, 180, 190, 208, 214, 265, 279, 282, 283, 284, 337, 343, 373, 476, 483, 495, 511, 518, 526, 575, 580, 590, 593, 595, 614], "ζ = 1/2": [27, 27, 58, 59, 86, 87, 99, 101, 134, 134, 149, 157, 180, 181, 211, 212, 267, 270, 277, 277, 293, 336, 344, 376, 479, 483, 504, 506, 513, 539, 561, 583, 587, 594, 594, 608]}}, "density_of_states": {"bin_width_cm-1": 40, "percent_of_modes": [1, 10, 13, 7, 11, 2, 5, 8, 6, 3, 0, 1, 10, 7, 13, 2]}, "mean_frequency_cm-1": 302, "mean_frequency_by_element_cm-1": {"Li": 287, "Ag": 115, "Ir": 183, "O": 439}, "debye_temperature_of_the_mean_frequency_K": 580, "widest_gap_cm-1": 99, "branch_groups": [{"branches": 16, "range_cm-1": [0, 215], "kinetic_energy_percent": {"Ag": 53, "Ir": 30, "O": 12}}, {"branches": 5, "range_cm-1": [221, 314], "kinetic_energy_percent": {"O": 70, "Li": 15}}, {"branches": 2, "range_cm-1": [332, 351], "kinetic_energy_percent": {"Li": 68, "O": 23}}, {"branches": 1, "range_cm-1": [358, 376], "kinetic_energy_percent": {"O": 86}}, {"branches": 12, "range_cm-1": [475, 618], "kinetic_energy_percent": {"O": 94}}], "zero_point_energy_meV_per_atom": 56.3, "vibrational_free_energy_meV_per_atom": {"50 K": 56, "100 K": 53, "200 K": 40, "298 K": 18, "600 K": -86, "1000 K": -281}, "vibrational_entropy_J_per_K_mol_atoms": {"50 K": 2.9, "100 K": 8.1, "200 K": 17.4, "298 K": 24.8, "600 K": 40.3, "1000 K": 52.6}, "isochoric_heat_capacity_J_per_K_mol_atoms": {"50 K": 5.1, "100 K": 10.2, "200 K": 16.8, "298 K": 20.2, "600 K": 23.5, "1000 K": 24.4}, "isochoric_specific_heat_at_298_K_J_per_g_K": 0.299, "mean_on_site_force_constant_N_per_m": {"Li": 36, "Ag": 121, "Ir": 571, "O": 203}, "rms_displacement_along_one_axis_at_298_K_Å": {"Li": 0.146, "Ag": 0.107, "Ir": 0.08, "O": 0.1}, "rms_displacement_along_one_axis_at_0_K_Å": {"Li": 0.096, "Ag": 0.042, "Ir": 0.028, "O": 0.056}, "rms_displacement_by_axis_at_298_K_Å": {"Li": {"a": 0.127, "b": 0.126, "c": 0.175}, "Ag": {"a": 0.116, "b": 0.115, "c": 0.088}, "Ir": {"a": 0.081, "b": 0.084, "c": 0.075}, "O": {"a": 0.105, "b": 0.105, "c": 0.091}}}, "measured": ["Measured: highest zone-centre phonon 701.3 cm⁻¹ (powder, Raman)."], "structure": {"cell": {"a": 5.301, "b": 9.117, "c": 6.527, "beta": 105.65}, "sites": [["Li", "2a", 0, 0, 0], ["Ag", "2d", 0, 0.5, 0.5], ["Ag", "4h", 0, 0.171, 0.5], ["Ir", "4g", 0, 0.3331, 0], ["O", "4i", 0.4079, 0, 0.1655], ["O", "8j", 0.1228, 0.1769, 0.835]], "relaxed_in": "r²SCAN", "starting_structure": "a measured one from the Crystallography Open Database"}, "ground_state": {"method": "r²SCAN", "program": "dft", "energy_above_hull_meV_per_atom": 24, "magnetic_order": "ferromagnetic"}, "notes_on_the_results": {"notes": ["The zone's boundary is listed only where a wave doubles the cell. The softest mode there has 79% of its kinetic energy on Ir and 19% on O, and moves the atoms mostly along b.", "It's calculated as a metal, without LO–TO splitting, so if the real crystal has a gap, the top of each band of modes may be too low.", "The forces are those of its calculated ferromagnetic order at 0 K."]}, "run_times": {"this_property": ["r²SCAN single point, 110 runs (spin-polarised): from 18 s (12 atoms, 384 k-points) to 3.3 min (24 atoms, 480 k-points) on 16 vCPUs (AMD EPYC), summing to 2.4 h.", "phonopy, phonon spectrum and thermal properties from given force constants (12 atoms): 1 s on 4 vCPUs (AMD EPYC).", "phonopy, phonon density of states from given force constants (12 atoms): 1 s on 4 vCPUs (AMD EPYC).", "phonopy, phonon dispersion from given force constants (12 atoms): 1 s on 4 vCPUs (AMD EPYC).", "Together these used 38 vCPU-hours."]}}